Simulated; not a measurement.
{"formula": "NbRuP", "space_group": "Pnma", "property": "Bader charges", "method": {"name": "r²SCAN, with Bader's analysis of the density", "program": "our DFT code", "known_error": "In our tests on over 100 crystals, our DFT code's and VASP's mean charges of an element differed by 0.01 e in the median, and by about 0.3 e at most, in perchlorates, where our DFT code's match a calculation with all the electrons."}, "notes": ["A Bader charge is not an oxidation state: in a salt it's usually smaller, and in an alloy it also counts how the atoms share the space.", "Our own script averages the atoms' charges, and gives any maximum of the density on a bond between two like atoms of a non-metal or metalloid to those atoms.", "Electrons between the atoms, as in an electride, count as an atom's unless the density has a maximum there."], "structure": {"cell": {"a": 6.344, "b": 3.718, "c": 7.166}, "sites": [["Nb", "4c", 0.0241, 0.25, 0.172], ["Ru", "4c", 0.1448, 0.25, 0.5625], ["P", "4c", 0.27, 0.25, 0.8758]], "relaxed_in": "r²SCAN", "starting_structure": "a calculated one from the Materials Project"}, "values": {"mean_charges_e": {"Nb": 1.31, "Ru": -0.4, "P": -0.9}, "mean_basin_volumes_Å3": {"Nb": 13.1, "Ru": 14.9, "P": 14.3}}, "ground_state": {"method": "r²SCAN", "program": "our DFT code", "energy_above_hull_meV_per_atom": 0, "magnetic_order": "none"}, "run_times": {"this_property": ["Our DFT code, r²SCAN single point with Bader charges (12 atoms, 540 k-points): 10 s on 16 vCPUs (AMD EPYC)."]}}